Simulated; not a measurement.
{"formula": "CsCl", "space_group": "Pm-3m", "property": "an insulator's quasiparticle gap, as photoemission measures it", "method": {"name": "G₀W₀, starting from the crystal as relaxed in r²SCAN+rVV10", "program": "dft", "settings": {"start": "r²SCAN"}, "as_run": ["G₀W₀ from r²SCAN, by the DFT code, on the structure that r²SCAN+rVV10 relaxed in the DFT code, with the screening's full dependence on frequency and without spin–orbit coupling or phonons."], "by_quantity": ["band gap, least direct gap: G₀W₀ from r²SCAN"], "in_general": "One step of many-body perturbation theory corrects a starting functional's band edges for screened exchange and correlation. Excitons, phonons and spin–orbit coupling, which usually lower absorption edges, are left out. Started from r²SCAN it averaged 0.1 eV above 24 simple solids' measured gaps, and started from HSE06 0.3, scattering by 0.2. From r²SCAN, shallow filled d levels left gaps too narrow, by 1.4 eV in CuCl and 0.5 in ZnO, probably partly because our basis is incomplete. The DFT code calculates the quasiparticle levels. Our own scripts extrapolate them in plane waves and k-points, interpolate the corrections onto the crystal's denser bands, and for heavy atoms may estimate spin–orbit coupling from its effect in r²SCAN."}, "notes": ["G₀W₀ from r²SCAN, by the DFT code, on the structure that r²SCAN+rVV10 relaxed in the DFT code, with the screening's full dependence on frequency and without spin–orbit coupling or phonons."], "caution": "Some of these results are doubtful; see the notes after them.", "values": {"band_gap_by_G₀W₀_from_r²SCAN_in_eV": 8.4, "least_direct_gap_by_G₀W₀_from_r²SCAN_in_eV": 8.4, "excess_of_the_least_direct_gap_over_the_band_gap_by_G₀W₀_from_r²SCAN_in_eV": 0}, "structure": {"cell": {"a": 4.085}, "sites": [["Cs", "1a", 0, 0, 0], ["Cl", "1b", 0.5, 0.5, 0.5]], "relaxed_in": "r²SCAN+rVV10", "starting_structure": "a measured one from the Crystallography Open Database"}, "notes_on_the_results": {"notes": ["Band gap by G₀W₀: 8.40 eV, direct, at Γ.", "In r²SCAN without rVV10, G₀W₀'s two edge states lie 6.22 eV apart. With bare exact exchange in place of r²SCAN's exchange and correlation they would lie 13.9 eV apart, so screening takes back 5.5 eV. The quasiparticles' weights Z are 0.81 at the top and 0.87 at the bottom. G₀W₀ changes the order of the bands at the bottom's k-point: in r²SCAN another state there starts 0.35 eV lower, but G₀W₀ lifts it further.", "Convergence: 128 k-points, with the screening and the empty bands cut off at 100 eV, give an unconverged 8.07 eV. Extrapolating the mesh, from 32 and 128 points, changes that by +0.01 eV. Extrapolating the basis, by runs with harder PAW files and cutoffs of up to 600 eV on a coarser mesh, changes it by +0.32 eV. The numerical error is about ±0.06 eV, mostly from the basis.", "Spin–orbit coupling narrows r²SCAN's gap by 0.07 eV, and with its effect on each edge G₀W₀ would give about 8.34 eV, or more, since its conduction bottom may be another state."], "on_the_method": {"caveats": ["Spin–orbit coupling narrows r²SCAN's gap by 0.07 eV, and with its effect on each edge G₀W₀ would give about 8.34 eV, or more, since its conduction bottom may be another state.", "The numerical error is about ±0.06 eV, mostly from the basis."], "uncertainty_of_the_calculation": {"band gap": "0.06 eV"}}}, "run_times": {"this_calculation": ["G₀W₀@r²SCAN quasiparticle energies with their ground state, 5 runs (2 atoms): from 7 s (2×2×2 k-mesh, 163 bands, 100 eV screening cutoff) to 7.4 min (2×2×2 k-mesh, 1,246 bands, 400 eV screening cutoff) on 4 vCPUs (Intel Xeon), summing to 10 min.", "G₀W₀@r²SCAN quasiparticle energies with their ground state (2 atoms, 2×2×2 k-mesh, 2,283 bands, 600 eV screening cutoff): 4.5 min on 16 vCPUs (Intel Xeon).", "r²SCAN+rVV10 single point with band energies (2 atoms, 128 k-points, bands at 10 k-points): 2 s on 4 vCPUs (Intel Xeon).", "r²SCAN single point, 2 runs (2 atoms): 3 s (128 k-points) and 4 s (9×9×9 k-mesh) on 4 vCPUs (Intel Xeon).", "r²SCAN single point with band energies, 2 runs (2 atoms, 128 k-points): 1 s (bands at 2 k-points) and 2 s (bands at 48 k-points) on 4 vCPUs (Intel Xeon).", "r²SCAN+SOC single point with band energies (2 atoms, 128 k-points, with a search for the band edges over many further k-points): 14 s on 4 vCPUs (Intel Xeon).", "Together these used 1.9 vCPU-hours."]}}